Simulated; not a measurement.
{"formula": "Sr3BiP", "space_group": "Pnma", "property": "spin–orbit splittings at the band edges", "method": {"name": "r²SCAN with spin–orbit coupling", "program": "dft", "known_error": "In our tests on 11 semiconductors with no atom heavier than tellurium, r²SCAN's split-off energies were typically 5% under the measured ones (in Carrier and Wei, arXiv:cond-mat/0403409), while its gaps are usually too narrow, and its spin splittings have had only one test against measurement (Sakano et al., arXiv:1205.3005)."}, "notes": ["The bands, and so the gap, were made self-consistent with spin–orbit coupling, with no atom moved.", "The crystal has an inversion, which with time reversal keeps every level twofold, so no band's spins are split.", "The remaining notes are on the crystal's structure and ground state.", "Without spin–orbit coupling, the gap in r²SCAN+rVV10 of a compound of Pb, Bi or Po can be far wider than the real one, as it is in PbTe and Bi₂Te₃.", "With spin–orbit coupling a gap in r²SCAN+rVV10 is usually too narrow, so it needn't be nearer the real one than the gap without."], "caution": "Some of these results are doubtful; see the notes after them.", "values": {"r²SCAN_gap_without_the_coupling_eV": 1.13, "r²SCAN_gap_with_the_coupling_eV": 0.89, "valence_top_at": "Γ", "conduction_bottom_at": "Γ", "valence_spin_splitting_meV": 0, "valence_spin_splitting_coefficient_α_eV_Å": 0, "conduction_spin_splitting_meV": 0, "conduction_spin_splitting_coefficient_α_eV_Å": 0}, "structure": {"cell": {"a": 8.311, "b": 11.267, "c": 7.872}, "sites": [["Sr", "4c", 0.043, 0.25, 0.1076], ["Sr", "8d", 0.1959, 0.0546, 0.6923], ["Bi", "4c", 0.4317, 0.25, 0.9802], ["P", "4a", 0, 0, 0]], "relaxed_in": "r²SCAN+rVV10", "starting_structure": "a guess, made by putting other elements into another crystal's structure, and relaxing or resizing it with learned potentials"}, "ground_state": {"method": "r²SCAN+rVV10", "program": "dft", "energy_above_hull_meV_per_atom": 0, "magnetic_order": "none"}, "notes_on_the_results": {"notes": ["Without the coupling, the valence edge at Γ has three levels within 128 meV. With it, the second pair of levels there lies 73 meV lower than the first, and the third 376 meV lower. The closest fit to one threefold level has a split-off energy of 327 meV. That doesn't count as a value, since without the coupling another level lies only 276 meV beyond them, and may be among those pairs.", "Without the coupling, the conduction edge isn't a threefold level that lies clear of the other bands, so it gets no split-off energy."]}, "run_times": {"this_property": ["r²SCAN single point (20 atoms, 18 k-points): 16 s on 4 vCPUs (AMD EPYC).", "r²SCAN single point (20 atoms, 72 k-points): 14 s on 16 vCPUs (AMD EPYC).", "r²SCAN single point with band energies (20 atoms, 18 k-points, bands at 47 k-points): 18 s on 16 vCPUs (AMD EPYC).", "r²SCAN single point with band energies (20 atoms, 18 k-points, bands at 4 k-points): 21 s on 4 vCPUs (AMD EPYC).", "r²SCAN+SOC single point with band energies (20 atoms, 18 k-points, with a search for the band edges over many further k-points): 44 s on 16 vCPUs (AMD EPYC).", "Together these used 23 vCPU-minutes."]}}